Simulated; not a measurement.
{"formula": "TiCr2Pt9", "space_group": "P4/mmm", "property": "relaxed structure and formation energy", "method": {"name": "r²SCAN", "program": "our DFT code", "known_error": "On magnetic metals in our tests, it missed measured formation enthalpies by 0.08 eV per atom and volumes by 2% on average. Its competing phases and elements may have used any of our builds. Put on one zero, their energies agreed within 0.13 meV per atom in nine of ten, but about one magnetic run in fifty ended in another state."}, "notes": ["A learned potential took the relaxation's first steps, and DFT finished it. No distortion of lower symmetry was looked for, except any that an order of spins or orbitals brings, so the crystal may be unstable against one.", "The values with spin–orbit coupling rest on a further run, with no atom moved and the spins started along c. All the others leave it out. In our tests on six compounds, our DFT code and VASP differed by 0.01 eV per atom on average in the coupling's effect on the formation energy.", "The hull is built from a list of measured and predicted phases of these elements, in the same method. Most of those were relaxed by a learned potential and then loosely by DFT, which in a few left the potential's cell as it was.", "In our tests the cohesive energies of 22 transition metals missed by 0.4 eV per atom on average, and a compound carries its elements' errors in proportion.", "The states at the Fermi level are averaged over about 0.1 eV.", "A label such as Pt1 counts that element's sites, in the structure's order.", "The formation energy is relative to ω-Ti (lower in r²SCAN than its usual form), antiferromagnetic bcc Cr and fcc Pt.", "Our list of phases has no other structure of this formula, so none was compared.", "r²SCAN puts the magnetic metals Cr, Fe and Co too low in energy beside many of their compounds, so one that has been made can seem unstable, most of all where that element is among its competing phases. In our tests, the formation energies of CoSb, Co₂P, Zr₂Co, HfCo₂, FeGe, FeSi and Cr₃Si lay about 0.1 to 0.2 eV per atom above measured ones, but those of Pt's alloys with Cr or Fe (CrPt₃, FePt, FePt₃ and Fe₃Pt) lay about as far below.", "r²SCAN can give a metal moments that are too large, or that the real one lacks, and can choose the wrong order."], "caution": "Some of these results are doubtful; see the notes after them.", "values": {"formation_energy_eV_per_atom": -0.544, "energy_above_hull_meV_per_atom": 0, "cohesive_energy_eV_per_atom": 5.78, "band_gap_eV": 0.0, "states_at_fermi_level_per_eV_per_atom": 0.98, "unenhanced_sommerfeld_coefficient_mJ_per_K2_per_mol_of_atoms": 2.31, "density_g_per_cm3": 17.71, "volume_Å3_per_atom": 14.91, "magnetic_order": "ferromagnetic", "kind_of_order_is_decided_in_this_method": false, "net_moment_μB_per_formula_unit": 6.05, "formation_energy_with_spin_orbit_eV_per_atom": -0.528, "band_gap_with_spin_orbit_eV": 0.0, "states_at_fermi_level_with_spin_orbit_per_eV_per_atom": 0.96, "dimensions_of_bonding": 3, "is_polar": false, "nearest_neighbours_Å": {"Cr–Pt": 2.72, "Pt–Pt": 2.74, "Ti–Pt": 2.74}, "neighbours": {"Ti": "12 Pt (8 at 2.74 and 4 at 2.76 Å) [cuboctahedron]", "Cr": "12 Pt (4 at 2.72, 4 at 2.76 and 4 at 2.82 Å) [cuboctahedron]", "Pt1": "8 Pt at 2.74 Å and 4 Ti at 2.76 Å [cuboctahedron]", "Pt2": "4 Cr at 2.72 Å and 8 Pt (4 at 2.76 and 4 at 2.78 Å) [cuboctahedron]", "Pt3": "4 Cr at 2.76 Å and 8 Pt (4 at 2.77 and 4 at 2.78 Å) [cuboctahedron]", "Pt4": "2 Ti at 2.74 Å, 8 Pt (2 at 2.74, 4 at 2.76 and 2 at 2.77 Å) and 2 Cr at 2.82 Å [cuboctahedron]"}, "shortest_distances_of_other_pairs_Å": {"Cr–Cr": 3.79, "Ti–Ti": 3.91, "Ti–Cr": 3.97}, "lowest_mixture_of_other_formulas": [{"formula": "TiCrPt6", "space_group": "P4/mmm", "share_of_atoms": 0.5, "formation_energy_eV_per_atom": -0.645, "structure_is_from": "Alexandria"}, {"formula": "CrPt2", "space_group": "I4/mmm", "share_of_atoms": 0.312, "formation_energy_eV_per_atom": -0.413, "structure_is_from": "our own calculations"}, {"formula": "TiPt8", "space_group": "I4/mmm", "share_of_atoms": 0.188, "formation_energy_eV_per_atom": -0.487, "structure_is_from": "the Materials Project"}], "energy_above_that_mixture_meV_per_atom": -1}, "structure": {"cell": {"a": 3.905, "c": 11.729}, "sites": [["Ti", "1a", 0, 0, 0], ["Cr", "2g", 0, 0, 0.3382], ["Pt", "1c", 0.5, 0.5, 0], ["Pt", "2e", 0, 0.5, 0.5], ["Pt", "2h", 0.5, 0.5, 0.3319], ["Pt", "4i", 0, 0.5, 0.1645]], "relaxed_in": "r²SCAN", "before_relaxation": {"source": "a calculated one from the Alexandria database", "space_group": "P4/mmm", "cell": {"a": 3.927, "c": 11.808}, "sites": [["Ti", "1a", 0, 0, 0], ["Cr", "2g", 0, 0, 0.3386], ["Pt", "1c", 0.5, 0.5, 0], ["Pt", "2e", 0, 0.5, 0.5], ["Pt", "2h", 0.5, 0.5, 0.3321], ["Pt", "4i", 0, 0.5, 0.1653]]}}, "notes_on_the_results": {"notes": ["The relaxed crystal is itself among the listed phases, one from Alexandria.", "The magnetic order is undecided, since the lowest states are too close to rank with confidence."]}, "run_times": {"relaxation_and_ground_state": ["The learned potential PET-OMat, first guess at the structure, which DFT may not use (12 atoms): 7 s on 4 vCPUs (AMD EPYC).", "Our DFT code, r²SCAN single point, 17 runs (spin-polarised): from 10 s (12 atoms, 50 k-points) to 3.9 min (24 atoms, 324 k-points) on 4 vCPUs, summing to 16 min.", "Our DFT code, r²SCAN single point, 4 runs (spin-polarised): from 15 s (24 atoms, 100 k-points, light settings) to 2.2 min (48 atoms, 162 k-points) on 16 vCPUs, summing to 3.8 min.", "Our DFT code, r²SCAN relaxation (12 atoms, 196 k-points, spin-polarised, 4 steps): 40 s on 4 vCPUs (Intel Xeon 6975P-C).", "Our DFT code, r²SCAN relaxation (48 atoms, 60 k-points, spin-polarised, 4 steps): 8 s on one H100 GPU.", "Our DFT code, r²SCAN single point with band energies (12 atoms, 648 k-points, bands at 126 k-points, spin-polarised): 2.1 min on 4 vCPUs (Intel Xeon 6975P-C).", "Our DFT code, r²SCAN single point with density of states (12 atoms, 128 k-points, 1,024-point k-mesh for the density of states, spin-polarised): 29 s on 4 vCPUs (AMD EPYC).", "Our DFT code, r²SCAN+SOC single point with density of states (12 atoms, 128 k-points, 1,024-point k-mesh for the density of states): 3.9 min on 4 vCPUs (Intel Xeon Platinum 8259CL).", "Together these used 2.6 vCPU-hours and 8 s of an H100."]}}